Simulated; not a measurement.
{"material": "amorphous As₂₇Se₇₃", "family": "selector and phase-change alloys", "design": {"base": "Se", "second": "As", "second_percent": 27, "third": null, "third_percent": 0, "fourth": null, "fourth_percent": 0}, "nominal_atomic_percent": {"As": 27.0, "Se": 73.0}, "method": "One cell of this glass, which learned potentials quenched from the melt and DFT then relaxed. One cell's values scatter about the glass's. The melts were cooled under a load, which was chosen to bring six trial glasses near their measured densities. So fast a quench leaves more disorder than a real glass has, and the composition may really crystallise or unmix. VASP then calculated the cells in r²SCAN+rVV10 at one k-point, without spin. A cell counts as relaxed if no force is over 0.15 eV/Å. A learned potential proposes how the ions follow a strain or a field, and directions in which it slides are pinned. That can leave one cell's modulus a fifth too high. The moduli are Voigt's averages, an upper bound. Neighbours are counted within 0.4 Å of the sum of their covalent radii but not across four-membered rings, and their means are over the atoms. The mean bond length averages each kind of bond's median. The formation energy is from the elements' crystals and molecules, whose runs had their own cutoff and k-meshes, with no correction. The electrons' responses are plain r²SCAN's. The spectrum is of independent electrons on a finer mesh, with the empty bands raised by HSE06's shift. Tauc's line is fitted where α is 100,000 to 400,000 per cm. The index is at 1550 nm, from that spectrum alone. The index leaves out the defects' absorption, below the Tauc gap or under 0.25 eV in r²SCAN. A nearly gapless cell's index can be a fifth from the others'.", "check_against_measurements": {"summary": "Against measurements on chalcogenide films and glasses, this method's mean error, and its root-mean-square error in a change, were: density 3% low and 4% (32 cases, and 1 with no value); Young's modulus 14% low and 20% (32 cases); index 7% high and 11% (18 cases); dielectric constant κ 4% high and 24% (8 cases, and 2 with no value); Tauc gap 22% low and 29% (27 cases). Over amorphous materials of all sorts, they were 1% high and 2% for 50 bond lengths, and 1% high and 13% for 53 coordination numbers. Between like materials the Tauc gap did no better than predicting no change. There were too few cases to judge dielectric constant κ. No formation energy or thermal conductivity was compared.", "properties": {"density": {"bar": "met", "least_change_taken_as_resolved": "10%"}, "Young's modulus": {"bar": "missed, with an error in a change of 20%, against a bar of 13% and 44% for predicting no change", "least_change_taken_as_resolved": "22%"}, "refractive index": {"bar": "missed, with an error in a change of 11%, against a bar of 3.5% and 22% for predicting no change", "least_change_taken_as_resolved": "13%"}, "mean bond length": {"bar": "missed, with an error in a change of 2.7% among films, against a bar of 2% and 22% for predicting no change", "least_change_taken_as_resolved": "4%"}, "mean coordination number": {"bar": "missed, with an error in a change of 13% (15% among films), against a bar of 10% and 69% for predicting no change", "least_change_taken_as_resolved": "17%"}}, "failed": {"Tauc gap, between like materials": "an error in a change of 29%, against a bar of 9% and 24% for predicting no change"}}, "atoms_in_the_cell": {"As": 26, "Se": 71}, "density_g_per_cm3": 4.352, "youngs_modulus_gpa": 13.112, "mean_coordination": 2.268, "mean_bond_length_angstrom": 2.409, "formation_energy_ev_per_atom": 0.008, "static_dielectric_constant": 11.123, "refractive_index": 2.815, "tauc_gap_ev": 1.556, "bulk_modulus_gpa": 11.912, "shear_modulus_gpa": 4.98, "electronic_dielectric_constant": 7.759, "hse06_gap_between_levels_at_gamma_ev": 1.119, "failures": [], "structure_from_the_learned_potential": {"cubic_cell_side_angstrom": 14.195, "positions_angstrom": {"As": [[2.011, 4.449, 14.174], [9.221, 11.12, 10.677], [0.283, 13.522, 0.731], [1.143, 12.976, 11.469], [4.237, 13.728, 5.904], [3.747, 13.469, 0.044], [3.114, 11.168, 3.367], [4.207, 5.724, 8.119], [11.091, 13.699, 13.512], [10.437, 3.057, 5.191], [8.704, 5.769, 2.398], [4.125, 7.896, 1.208], [1.853, 6.291, 2.965], [12.779, 7.097, 4.842], [6.787, 8.914, 12.13], [7.358, 1.655, 5.698], [14.135, 9.892, 10.226], [3.159, 7.961, 5.941], [13.355, 4.244, 7.304], [7.688, 1.921, 11.852], [2.094, 1.282, 8.066], [6.756, 5.252, 13.062], [9.78, 9.065, 1.54], [11.566, 9.22, 12.539], [10.292, 10.252, 5.611], [10.921, 5.893, 11.225]], "Se": [[12.874, 12.602, 4.131], [4.086, 12.311, 9.317], [4.191, 5.88, 2.537], [10.599, 12.005, 7.211], [8.829, 8.906, 6.984], [9.72, 11.345, 2.282], [11.814, 3.06, 3.157], [8.801, 7.933, 3.463], [0.865, 8.16, 8.832], [0.991, 4.188, 2.11], [10.565, 7.131, 13.23], [1.939, 11.81, 0.461], [12.643, 1.273, 12.957], [2.296, 3.974, 10.309], [11.134, 2.182, 11.371], [5.42, 1.801, 12.67], [1.061, 9.81, 3.779], [4.911, 7.797, 10.989], [0.056, 11.173, 5.383], [5.368, 7.302, 6.722], [13.822, 8.365, 12.044], [9.068, 10.799, 13.025], [1.811, 2.089, 13.663], [8.445, 11.121, 4.331], [12.006, 2.294, 6.856], [7.155, 10.012, 10.057], [4.101, 11.315, 5.629], [6.272, 13.994, 4.626], [2.947, 1.155, 1.325], [6.628, 2.962, 3.772], [10.868, 9.315, 10.255], [5.792, 3.437, 0.146], [3.668, 2.952, 5.356], [12.155, 9.02, 2.051], [9.231, 0.596, 9.019], [10.207, 4.015, 12.533], [10.661, 6.507, 5.882], [5.245, 10.424, 13.23], [5.446, 13.736, 8.039], [7.027, 6.662, 0.838], [0.892, 5.719, 11.028], [13.679, 13.387, 9.72], [13.758, 4.909, 5.01], [1.427, 2.264, 5.94], [6.881, 11.798, 0.108], [4.668, 9.369, 3.105], [14.137, 4.799, 12.984], [2.315, 9.593, 7.583], [8.334, 12.617, 7.704], [8.602, 4.33, 9.041], [0.684, 2.319, 9.736], [5.322, 12.889, 1.689], [7.348, 5.142, 4.302], [2.19, 5.937, 6.863], [2.035, 10.788, 11.078], [9.968, 0.25, 1.391], [7.739, 14.039, 10.675], [0.659, 13.568, 7.71], [0.251, 14.01, 3.133], [10.177, 2.571, 1.554], [6.76, 3.393, 10.139], [9.52, 0.839, 5.012], [12.427, 6.728, 2.492], [7.16, 10.531, 6.776], [1.686, 7.776, 1.069], [3.122, 14.051, 10.637], [8.845, 6.442, 10.048], [12.659, 12.062, 0.192], [4.788, 3.437, 7.339], [11.808, 6.013, 7.882], [4.534, 6.062, 12.53]]}}, "structure_relaxed_by_dft": {"cubic_cell_side_angstrom": 14.232, "positions_angstrom": {"As": [[1.738, 4.565, 14.196], [9.029, 10.859, 10.685], [0.45, 13.66, 0.706], [1.117, 12.873, 11.556], [4.145, 13.507, 6.213], [3.973, 13.743, 0.176], [3.216, 11.09, 3.346], [3.84, 5.714, 8.068], [11.31, 13.66, 13.344], [10.599, 3.016, 4.882], [8.497, 5.892, 2.683], [3.96, 7.784, 1.13], [1.538, 6.284, 2.928], [12.75, 7.157, 5.12], [6.554, 8.758, 12.267], [7.064, 2.015, 5.561], [14.077, 9.842, 10.243], [3.298, 8.2, 5.971], [13.193, 4.217, 7.332], [7.652, 2.152, 11.447], [2.011, 1.12, 8.007], [6.767, 5.261, 13.306], [9.774, 9.093, 1.67], [11.497, 9.114, 12.585], [10.469, 10.729, 5.463], [10.893, 5.766, 11.404]], "Se": [[13.219, 12.645, 4.105], [4.663, 12.505, 10.057], [3.874, 5.791, 2.51], [11.078, 12.635, 6.861], [9.189, 9.634, 7.191], [9.538, 11.492, 2.158], [12.233, 1.736, 3.64], [8.732, 8.121, 3.627], [0.77, 8.23, 8.69], [0.574, 4.223, 2.023], [10.34, 7.085, 13.315], [2.182, 12.012, 0.372], [12.934, 1.083, 12.653], [2.147, 3.849, 9.985], [11.382, 2.219, 11.281], [5.46, 2.081, 12.442], [1.193, 9.707, 3.773], [4.83, 7.479, 11.08], [0.356, 11.205, 5.386], [5.302, 7.415, 7.116], [13.707, 8.203, 11.989], [8.893, 10.633, 13.007], [2.044, 2.225, 13.646], [8.533, 11.517, 4.259], [11.658, 2.355, 6.98], [6.986, 9.662, 10.094], [4.474, 11.208, 5.568], [6.059, 14.155, 4.858], [3.011, 1.368, 1.424], [6.2, 3.339, 3.715], [10.807, 9.191, 10.301], [6.114, 3.213, 0.179], [3.236, 2.985, 5.223], [12.11, 9.243, 2.32], [9.897, 0.061, 9.767], [10.397, 3.822, 12.743], [10.568, 6.775, 6.133], [4.99, 10.432, 13.133], [5.524, 13.703, 8.227], [6.927, 6.749, 1.014], [0.725, 5.55, 10.794], [13.718, 13.35, 9.711], [13.354, 4.827, 5.013], [1.109, 2.128, 6.0], [6.638, 11.798, 0.014], [4.783, 9.351, 2.891], [14.04, 4.546, 12.727], [2.297, 9.724, 7.628], [8.963, 13.39, 7.585], [9.037, 4.175, 8.848], [0.585, 2.015, 9.744], [5.434, 12.897, 1.83], [6.988, 5.398, 4.515], [2.097, 6.132, 6.495], [1.965, 10.73, 11.0], [10.075, 0.801, 0.708], [8.027, 13.993, 11.109], [0.853, 13.204, 7.843], [0.614, 14.03, 3.105], [11.628, 2.397, 1.482], [7.055, 2.941, 9.255], [9.117, 1.134, 4.631], [12.445, 6.961, 2.72], [7.604, 11.335, 7.394], [1.506, 7.813, 1.038], [3.143, 14.096, 10.939], [8.807, 6.106, 10.167], [12.806, 12.198, 0.345], [4.447, 3.454, 7.146], [11.804, 6.121, 8.042], [4.486, 5.846, 12.741]]}}, "run_times": ["melt and quench on a learned NEP in LAMMPS, and an anneal on PET-MAD-S 1.6, 6 runs (97 to 103 atoms): 1,077 to 1,174 s each on 4 vCPUs (AMD EPYC).", "r²SCAN+rVV10 relaxation in VASP, 6 runs (97 to 103 atoms): 555 to 2,045 s each on 16 vCPUs (AMD EPYC).", "r²SCAN response to a field in VASP, 2 runs (97 atoms): 2,065 to 2,192 s each on 16 vCPUs (AMD EPYC).", "r²SCAN+rVV10 force constants in VASP, 2 runs (97 atoms): 544 to 686 s each on 16 vCPUs (AMD EPYC).", "r²SCAN+rVV10 elastic constants in VASP, 6 runs (97 to 103 atoms): 584 to 1,837 s each on 16 vCPUs (AMD EPYC, Intel Xeon).", "HSE06 levels in VASP, 4 runs (97 to 103 atoms): 159 to 267 s each on 16 vCPUs (AMD EPYC).", "r²SCAN optical spectrum in VASP, 4 runs (97 to 103 atoms): 513 to 1,028 s each on 16 vCPUs (AMD EPYC).", "r²SCAN response to a field in VASP, with no result, 2 runs: 96 to 119 s each on 16 vCPUs (AMD EPYC)."]}